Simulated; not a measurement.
{"fragment": "Al(CH3)3I", "formula": "AlC3H9I", "face": "Cu(111)", "about": "Part of a network of reactions for the thermal atomic layer deposition of Cu on itself. The slab was cut from the crystal at rev-vdW-DF2's lattice (a = 3.608 Å), and is 6.2 Å thick, with its lowest 50% of atoms held. In rev-vdW-DF2's tests of this slab with Cl, CO and an adatom, a finer k-mesh than the energies' moved an energy of adsorption by up to 0.02 eV (1.4%), a wider cell (where the site was the same) by 0.03 eV (2.2%), and more held layers by 0.04 eV (3.0%), where the percentages are of those energies' mean size.", "method": "Plane-wave PAW DFT. rev-vdW-DF2 made the structures and vibrations, from starts that learned potentials proposed, and r²SCAN+rVV10, optB88-vdW and RPBE are single points on those structures. optB88-vdW is close kin to rev-vdW-DF2, so their agreement shows little, and RPBE has no dispersion, so it binds large fragments too weakly. A star marks what is adsorbed. Each fragment is alone in its cell on a clean face, where a film that grows is crowded and rough. Energies are electronic, with no zero-point energy unless they say so. The slab is Cu64, with its lowest 32 atoms held, in a cell of 0.90 nm² by 25 Å, with a dipole correction. Its k-mesh is 2×2 shifted for structures and 4×4 shifted for energies, which are extrapolated from a Gaussian smearing of 0.2 eV. Each energy had a search for lower electronic states. rev-vdW-DF2's also tested for a magnet, and the other methods have spin only where it found one. Free molecules and solids were relaxed in rev-vdW-DF2 too, in cells and meshes of their own, and each method has one cutoff for them and the slab. Atoms count as bonded within 1.22 times the sum of their covalent radii plus 0.1 Å, and hollows of different stacking aren't told apart. Wavenumbers are with the slab held still, so by the reduced mass the stretch of a bond to one of its atoms is too low, by up to about half where that atom is much the lighter.", "search": "The learned potential PET-MAD relaxed 112 starts, which were made by docking it at random sites. It then tried 96 changes to the lowest. Another learned potential relaxed 144 more starts. DFT relaxed 5 of the proposed structures.", "known_errors": ["Against 9 binding energies of H, O and small molecules on Ru, Rh and Ir, derived from measurements, the mean absolute error was 0.33 eV (29% of the mean size) in rev-vdW-DF2, 0.49 (43%) in r²SCAN+rVV10, 0.33 (29%) in optB88-vdW and 0.29 (25%) in RPBE. In rev-vdW-DF2, all of them were too strong. RPBE's error is mostly that of NH₃ and two alkanes, which it binds too weakly or not at all. In rev-vdW-DF2, 7 differences between them of over 0.2 eV (0.61 on average) were 25% off, and 100% had the right sign. So rev-vdW-DF2 missed our pass mark (0.2 eV and 25%, with differences under 50% off and 85% right in sign). Trends between faces are barely tested. No measured case had a halogen, a precursor or a large ligand, or was on Mo or a compound.", "In all 26 whole reactions that were checked against tabulated enthalpies (of metal halides, carbonyls and RuO₄), all four methods put the way from the gaseous precursor to the film too far uphill, by a mean 1.6 to 1.9 eV a molecule (47% to 57% of the mean size). Their spread doesn't show this error, and how it's shared among the steps is unknown.", "A random 75 early fragments were searched again, about three times as hard and from another seed. In rev-vdW-DF2 that found a state over 0.1 eV lower (3% of a mean formation energy) in 6 of them, by at most 0.8 eV. The larger ones among them had had about 50 to 65 starts on PET-MAD, where later ones have 112."], "first_starts_that_became_something_else_on_PET-MAD": {"Al(CH3)3* + I*": 64, "Al(CH3)2I* + CH3*": 3, "Al(CH3)2* + CH3* + I*": 1}, "formation_energy_eV": {"reaction": "Al(solid) + 3 CH4(g) + HI(g) → Al(CH3)3I* + 2 H2(g)", "rev-vdW-DF2": -0.22, "r²SCAN+rVV10": -0.52, "optB88-vdW": -0.55, "RPBE": 1.16, "range": "1.71 eV, 279% of their mean size (0.33 eV without RPBE)", "signs": "differ, but only by RPBE's"}, "in_rev-vdW-DF2": {"bonded": "I to 3 Cu", "bonds_to_the_slab_Å": {"I14–Cu(s)": [2.72, 2.73, 2.75]}, "own_bonds_Å": {"Al1–C2": 1.98, "Al1–C6": 1.97, "Al1–C10": 1.98, "Al1–I14": 3.1}, "bader_charge_e": -0.35, "bader_charges_e": {"Al1": 2.24, "C2": -0.71, "C6": -0.71, "C10": -0.7, "I14": -0.33}, "work_function_eV": {"clean": 5.02, "with_it": 4.97}, "d_band_centre_of_the_bonded_atoms_when_clean_eV": -2.44, "largest_move_of_a_slab_atom_Å": 0.05, "wavenumbers_cm-1": "23 28 34 41 49 73 80 88 101 108 120 124 159 162 177 501 531 555 562 614 624 670 709 710 1136 1146 1179 1354 1359 1378 1388 1402 1406 2798 2807 2923 2938 2941 2981 2987 2988 3011", "structure_Å": "Al1 0.00 0.00 3.92; C2 1.51 1.11 3.27; H3 1.27 2.18 3.20; H4 1.83 0.76 2.26; H5 2.39 1.01 3.92; C6 -0.88 0.43 5.63; H7 -0.28 0.04 6.47; H8 -1.00 1.51 5.79; H9 -1.88 -0.03 5.72; C10 -0.17 -1.82 3.17; H11 0.26 -2.59 3.84; H12 0.39 -1.90 2.22; H13 -1.21 -2.12 2.97; I14 -2.25 1.38 2.31; Cu(s) -3.53 0.62 0.02; Cu(s) -2.22 2.89 0.02; Cu(s) -0.93 0.63 0.01"}, "run_times": ["a search for a fragment's poses with the learned potential PET-MAD (78 atoms): 961 s on 16 vCPUs (Intel Xeon).", "relaxations with a learned potential, and not DFT (78 atoms): 27 s on one shared H100.", "rev-vdW-DF2 relaxation of a slab, 6 runs (64 to 78 atoms): 33 to 986 s each on 16 vCPUs (AMD EPYC, Intel Xeon).", "rev-vdW-DF2 single point on a slab, with a search for lower electronic states, 3 runs (64 to 78 atoms): 22 to 346 s each on 16 vCPUs (AMD EPYC).", "r²SCAN+rVV10 single point on a slab, with a search for lower electronic states, 2 runs (64 to 78 atoms): 210 to 289 s each on 16 vCPUs (AMD EPYC).", "optB88-vdW single point on a slab, with a search for lower electronic states, 2 runs (64 to 78 atoms): 73 to 253 s each on 16 vCPUs (Intel Xeon).", "RPBE single point on a slab, with a search for lower electronic states, 2 runs (64 to 78 atoms): 50 to 53 s each on 16 vCPUs (AMD EPYC).", "rev-vdW-DF2 force constants of an adsorbate by finite differences in the DFT code, 3 runs (78 atoms): 478 to 662 s each on 16 vCPUs (AMD EPYC, Intel Xeon)."]}